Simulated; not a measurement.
{"formula": "Ba8IrAg2", "space_group": "C2/m", "property": "Bader charges", "method": {"name": "r²SCAN+rVV10, with Bader's analysis of the density", "program": "our DFT code", "known_error": "In our tests on over 100 crystals, our DFT code's and VASP's mean charges of an element differed by 0.01 e in the median, and by about 0.3 e at most, in perchlorates, where our DFT code's match a calculation with all the electrons."}, "notes": ["Sites are numbered by element in the order of the structure's list, and are given only where an element's atoms differ by 0.05 e or more.", "A Bader charge is not an oxidation state: in a salt it's usually smaller, and in an alloy it also counts how the atoms share the space.", "Our own script averages the atoms' charges, and gives any maximum of the density on a bond between two like atoms of a non-metal or metalloid to those atoms.", "Electrons between the atoms, as in an electride, count as an atom's unless the density has a maximum there.", "The values leave out spin–orbit coupling.", "The remaining notes are on the crystal's structure and ground state.", "r²SCAN+rVV10 can give a metal moments that are too large, or that the real one lacks, and can choose the wrong order."], "caution": "The crystal's structure or ground state is in some doubt; see the notes after the results.", "values": {"mean_charges_e": {"Ba": 0.6, "Ir": -2.09, "Ag": -1.35}, "charges_of_unlike_sites_e": {"Ba1": 0.64, "Ba2": 0.51, "Ba3": 0.63}, "mean_basin_volumes_Å3": {"Ba": 51.7, "Ir": 43.4, "Ag": 45.6}}, "structure": {"cell": {"a": 15.195, "b": 8.387, "c": 8.605, "beta": 90.89}, "sites": [["Ba", "4i", 0.1934, 0, 0.8984], ["Ba", "4i", 0.2953, 0, 0.4086], ["Ba", "8j", 0.0384, 0.2459, 0.2403], ["Ir", "2a", 0, 0, 0], ["Ag", "4i", 0.0918, 0, 0.5442]], "relaxed_in": "r²SCAN+rVV10", "starting_structure": "a calculated one from the Alexandria database"}, "ground_state": {"method": "r²SCAN+rVV10", "program": "our DFT code", "energy_above_hull_meV_per_atom": 52, "magnetic_order": "ferromagnetic", "kind_of_order_is_decided_in_this_method": false}, "notes_on_the_results": {"notes": ["The remaining notes are on the crystal's structure and ground state.", "The magnetic order is undecided, since no order with opposed spins was tried."]}, "run_times": {"this_property": ["Our DFT code, r²SCAN+rVV10 single point with Bader charges (11 atoms, 180 k-points, spin-polarised): 2.3 min on 16 vCPUs (AMD EPYC)."]}}